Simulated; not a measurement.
{"material": "amorphous SiO₂/largely crystalline HfO₂ with an oxide layer of 75% Ca and 25% P", "family": "dipole layers between amorphous silica and largely crystalline hafnia", "design": {"dopant": "P", "codopant": "Ca", "share": 75}, "added_cations_1e14_per_cm2": {"Ca": 5.44, "P": 1.81}, "method": "Learned potentials made this structure. NEP89 quenched the two films, and PET-MAD relaxed them, and then, with every mass set to 25 u, melted the middle of the stack at 5000 K, held it at 3200 K for 4.5 ps, cooled it to 1400 K in 9 ps and then to 100 K, and relaxed it. r²SCAN at 500 eV (PAW, Γ point, dipole correction) then relaxed it for up to 12 steps, towards 0.12 eV/Å. Atoms tagged 0 stayed where the potentials put them, and those tagged 2 moved as one body. The undoped stacks' and crystalline oxides' values were calculated beforehand in the DFT code, with the same PAW files. A threshold shift is the vacuum step of a blank, which is the same stack with a layer of HfO₂, less this stack's. In trials with P alone, no chain of bonds joined the silica to the hafnia in 3 of 16 cells. The shift of such a cell is that of two separate faces with the oxide between them, and not of a bonded gate stack.", "check_against_measurements": "This method missed its check: for six elements, differences between mean shifts were 0.32 V off, where 0.25 was allowed and predicting no change gives 0.44. That supports a large change's direction, and not its size. The other quantities are unchecked. No measured shift was compared for Ca. No measured shift was compared for P.", "limits": "There is no silicon channel, gate metal or fixed charge, and the layer was put at the interface by hand. The potentials have no explicit long-range electrostatics. PET-MAD's energies favour large dipoles more than r²SCAN's do, so it probably exaggerates differences between layers. The slab's free faces can set its gap. The melt's height is fixed by an assumed volume for each oxide, which the added thickness mostly repeats.", "note": "This is one small glass. Its step scatters from glass to glass by 0.6 to 1.2 V, depending on the layer, so only the mean of many is a prediction. A state's shares are as the DFT code divides it among the atoms, and another division would give other shares.", "zero_of_the_shifts": "The blank only adds HfO₂ to HfO₂, which should shift nothing, yet its vacuum step lies 0.26 ± 0.05 V from that of the stack with no layer, for an unknown cause. So the zero of these shifts is unsure by about that much, and those from the blank were mostly more negative than the measured ones.", "threshold_shift_of_all_cells_V": {"mean": -0.69, "standard_error": 0.088, "cells": 128, "mean_from_the_stack_with_no_layer": -0.425}, "r2SCAN": {"vacuum_step_hafnia_less_silica_eV": 0.682, "slab_gap_eV": 1.138, "highest_filled_state_shares": {"O": 0.94, "Si": 0.0, "Hf": 0.03, "Ca": 0.04, "P": 0.0}, "lowest_empty_state_shares": {"O": 0.43, "Si": 0.57, "Hf": 0.0, "Ca": 0.0, "P": 0.0}, "threshold_shift_V": -2.175, "largest_force_left_eV_per_angstrom": 0.082, "dopants": {"Ca": {"effective_coordination_number": 4.55, "oxygen_bond_angstrom": 2.308, "share_of_its_oxygens_on_Si": 0.15, "share_of_its_oxygens_on_Hf": 0.65}, "P": {"effective_coordination_number": 3.95, "oxygen_bond_angstrom": 1.542, "share_of_its_oxygens_on_Si": 0.12, "share_of_its_oxygens_on_Hf": 0.38}}, "Si_O_Si_bridges": 45, "oxygens_on_one_Si": 5, "O_O_bonds": 0}, "HSE06_on_that_structure": {"vacuum_step_hafnia_less_silica_eV": 0.569, "slab_gap_eV": 2.169}, "structure_from_the_learned_potentials": {"cell_angstrom": [10.5, 10.5, 29.0], "elements": "O Si Si O O Si Si O O Si O O Si O O O O O Si O O O O O O O O O Si O O Si O O O Si Si O O O Si O O O Si O O Si O O Si Si Si O Si O O O O Si O O Si Si Si O Si Si O O O O Hf Hf O Hf Hf O O O Hf Hf O O O O O O O O O O Hf O O O Hf Hf Hf O O O O O O Hf O Hf O O O O O O O O O Hf Hf Hf O O O Hf O O O Hf O O Hf Hf Hf O O Hf O O Hf O O Hf O Hf O O O O O Ca Ca Ca O O P Ca Ca O O Ca O O P", "tags": "1000101111101001001100001010101011101111000010000101110001101010001001101211121122121222121222211212211122211212112222212111111212112122221111221111111111111111111", "positions_angstrom": [[8.851, 10.474, 12.174], [2.773, 7.508, 6.241], [5.548, 6.995, 7.045], [3.584, 1.217, 7.986], [2.482, 1.934, 10.136], [3.217, 6.475, 8.751], [10.311, 4.987, 10.799], [2.768, 2.876, 12.509], [4.027, 10.209, 10.232], [4.423, 9.91, 11.818], [8.232, 2.515, 9.361], [2.497, 7.604, 7.84], [2.346, 1.406, 13.212], [8.548, 8.969, 6.083], [0.393, 4.509, 6.82], [10.279, 6.258, 11.756], [6.854, 7.806, 7.557], [10.115, 5.268, 9.182], [3.799, 1.162, 9.566], [4.045, 8.386, 12.179], [9.142, 8.653, 8.653], [6.147, 5.694, 6.283], [2.276, 0.732, 5.854], [8.913, 0.657, 7.62], [1.231, 4.212, 10.85], [10.33, 0.14, 5.476], [0.932, 0.752, 12.602], [8.212, 4.478, 7.527], [10.424, 10.085, 12.153], [4.796, 1.503, 5.704], [9.131, 3.978, 11.307], [2.027, 4.667, 6.773], [3.039, 6.766, 10.345], [4.908, 2.158, 14.874], [5.144, 2.02, 9.916], [0.05, 9.358, 9.074], [5.278, 3.635, 9.709], [3.539, 0.432, 12.675], [6.047, 10.164, 12.035], [0.162, 8.619, 12.687], [6.69, 4.342, 6.984], [7.545, 0.778, 5.36], [4.416, 7.71, 6.089], [2.776, 3.269, 6.364], [7.417, 0.374, 11.53], [5.593, 3.934, 8.126], [2.401, 5.958, 5.805], [9.656, 5.201, 7.635], [9.346, 6.672, 7.024], [7.352, 1.994, 11.806], [8.824, 0.057, 6.088], [2.552, 3.336, 10.967], [9.653, 7.297, 12.928], [0.342, 9.911, 10.472], [1.202, 10.078, 6.181], [2.55, 5.073, 8.261], [4.798, 6.534, 8.405], [9.89, 6.912, 14.496], [3.88, 4.14, 10.382], [6.364, 1.635, 6.117], [6.542, 4.125, 10.608], [6.475, 1.238, 7.699], [7.855, 3.175, 10.806], [3.366, 1.736, 6.47], [7.773, 1.135, 8.682], [0.888, 9.844, 7.771], [3.651, 6.798, 11.908], [8.456, 7.984, 7.349], [6.737, 3.186, 5.872], [10.089, 9.818, 15.298], [7.545, 0.105, 9.906], [1.851, 8.677, 5.588], [4.718, 4.033, 19.293], [4.707, 2.206, 23.214], [2.117, 7.203, 15.256], [7.994, 1.647, 19.815], [1.128, 5.902, 19.09], [2.956, 1.058, 23.639], [2.413, 7.526, 19.396], [9.931, 9.994, 20.022], [2.954, 10.124, 22.111], [6.459, 10.122, 22.11], [6.751, 0.593, 15.542], [4.706, 3.459, 21.633], [1.286, 3.918, 17.982], [6.459, 8.749, 23.58], [9.957, 8.748, 23.591], [8.218, 8.711, 21.628], [3.092, 10.138, 20.055], [2.954, 6.31, 23.64], [1.369, 9.025, 17.308], [4.707, 0.734, 21.824], [9.954, 4.868, 22.116], [8.206, 5.987, 21.82], [6.458, 1.057, 23.638], [4.722, 9.177, 18.34], [8.304, 8.978, 19.171], [4.706, 7.457, 23.211], [8.587, 0.273, 16.278], [1.198, 8.711, 21.628], [8.209, 3.461, 21.631], [8.815, 8.724, 17.19], [7.91, 5.317, 17.548], [1.334, 0.875, 18.563], [1.206, 0.738, 21.822], [2.953, 4.87, 22.118], [4.705, 5.984, 21.825], [1.299, 2.635, 19.487], [9.788, 2.369, 19.646], [6.458, 3.499, 23.586], [6.132, 2.309, 19.404], [8.208, 0.738, 21.819], [3.735, 5.244, 14.854], [0.346, 6.311, 17.323], [1.205, 3.459, 21.635], [2.952, 8.75, 23.579], [6.456, 6.309, 23.638], [8.208, 2.204, 23.213], [6.456, 4.871, 22.115], [6.098, 5.481, 16.595], [4.707, 8.709, 21.628], [6.59, 10.322, 20.056], [6.868, 7.539, 19.485], [4.628, 7.716, 19.576], [6.635, 4.964, 14.79], [10.018, 5.007, 19.997], [9.636, 1.903, 16.273], [8.208, 7.457, 23.211], [4.738, 6.106, 18.526], [9.952, 3.496, 23.589], [1.334, 9.445, 19.29], [10.492, 7.962, 16.14], [1.203, 7.458, 23.212], [2.795, 4.773, 19.985], [9.953, 6.305, 23.64], [9.957, 10.119, 22.113], [9.956, 1.054, 23.64], [1.204, 5.985, 21.824], [8.177, 5.91, 19.412], [9.6, 7.429, 19.422], [6.518, 4.846, 20.064], [4.761, 0.688, 19.12], [2.956, 3.499, 23.59], [1.205, 2.204, 23.217], [2.192, 1.683, 14.753], [4.782, 1.099, 17.129], [1.328, 4.804, 14.82], [4.915, 3.944, 17.318], [4.943, 5.963, 12.28], [1.096, 0.65, 16.327], [3.839, 8.364, 16.36], [10.03, 4.296, 16.367], [2.433, 6.288, 12.939], [3.478, 2.292, 19.345], [5.213, 0.86, 15.632], [3.128, 3.352, 16.099], [6.38, 7.065, 13.782], [4.468, 10.131, 15.158], [8.149, 0.457, 18.233], [5.222, 3.971, 13.48], [5.695, 7.263, 15.957], [8.138, 7.578, 12.606], [2.361, 5.877, 14.502]]}, "structure_after_r2SCAN": {"cell_angstrom": [10.5, 10.5, 29.0], "elements": "O Si Si O O Si Si O O Si O O Si O O O O O Si O O O O O O O O O Si O O Si O O O Si Si O O O Si O O O Si O O Si O O Si Si Si O Si O O O O Si O O Si Si Si O Si Si O O O O Hf Hf O Hf Hf O O O Hf Hf O O O O O O O O O O Hf O O O Hf Hf Hf O O O O O O Hf O Hf O O O O O O O O O Hf Hf Hf O O O Hf O O O Hf O O Hf Hf Hf O O Hf O O Hf O O Hf O Hf O O O O O Ca Ca Ca O O P Ca Ca O O Ca O O P", "tags": "1000101111101001001100001010101011101111000010000101110001101010001001101211121122121222121222211212211122211212112222212111111212112122221111221111111111111111111", "positions_angstrom": [[8.946, 10.489, 12.214], [2.773, 7.508, 6.241], [5.548, 6.995, 7.045], [3.584, 1.217, 7.986], [2.555, 1.876, 10.128], [3.217, 6.475, 8.751], [10.367, 4.928, 10.759], [2.843, 2.925, 12.449], [4.186, 10.148, 10.127], [4.529, 9.894, 11.744], [8.239, 2.525, 9.336], [2.497, 7.604, 7.84], [2.482, 1.436, 13.106], [8.548, 8.969, 6.083], [0.393, 4.509, 6.82], [10.477, 6.22, 11.651], [6.854, 7.806, 7.557], [10.115, 5.268, 9.182], [3.871, 1.12, 9.554], [4.088, 8.402, 12.128], [9.142, 8.653, 8.653], [6.147, 5.694, 6.283], [2.276, 0.732, 5.854], [8.913, 0.657, 7.62], [1.231, 4.08, 10.719], [10.33, 0.14, 5.476], [1.039, 0.811, 12.554], [8.212, 4.478, 7.527], [10.53, 10.118, 12.173], [4.796, 1.503, 5.704], [9.152, 3.984, 11.303], [2.027, 4.667, 6.773], [3.033, 6.815, 10.298], [5.134, 2.127, 14.392], [5.195, 2.012, 9.904], [0.05, 9.358, 9.074], [5.308, 3.622, 9.705], [3.622, 0.492, 12.449], [6.148, 10.102, 11.995], [0.399, 8.601, 12.468], [6.69, 4.342, 6.984], [7.545, 0.778, 5.36], [4.416, 7.71, 6.089], [2.776, 3.269, 6.364], [7.517, 0.342, 11.538], [5.593, 3.934, 8.126], [2.401, 5.958, 5.805], [9.656, 5.201, 7.635], [9.346, 6.672, 7.024], [7.417, 1.965, 11.786], [8.824, 0.057, 6.088], [2.594, 3.303, 10.906], [9.825, 7.334, 12.694], [0.311, 10.038, 10.42], [1.202, 10.078, 6.181], [2.55, 5.073, 8.261], [4.798, 6.534, 8.405], [9.952, 6.922, 14.251], [3.901, 4.14, 10.325], [6.364, 1.635, 6.117], [6.568, 4.097, 10.612], [6.475, 1.238, 7.699], [7.893, 3.156, 10.802], [3.366, 1.736, 6.47], [7.773, 1.135, 8.682], [0.888, 9.844, 7.771], [3.762, 6.823, 11.79], [8.456, 7.984, 7.349], [6.737, 3.186, 5.872], [10.31, 9.826, 14.835], [7.614, 0.1, 9.904], [1.851, 8.677, 5.588], [5.152, 4.07, 18.862], [5.106, 2.272, 22.738], [2.292, 7.171, 14.977], [8.407, 1.722, 19.344], [1.555, 5.918, 18.634], [3.355, 1.124, 23.162], [2.794, 7.582, 18.884], [10.276, 10.117, 19.555], [3.353, 10.19, 21.635], [6.858, 10.188, 21.633], [6.979, 0.55, 14.967], [5.106, 3.525, 21.156], [1.689, 3.939, 17.549], [6.858, 8.815, 23.103], [10.356, 8.814, 23.114], [8.617, 8.777, 21.152], [3.494, 10.172, 19.581], [3.353, 6.376, 23.164], [1.567, 9.077, 16.925], [5.106, 0.801, 21.347], [10.353, 4.934, 21.639], [8.605, 6.053, 21.344], [6.857, 1.123, 23.161], [5.123, 9.219, 17.866], [8.625, 9.069, 18.749], [5.105, 7.523, 22.735], [8.78, 0.287, 15.781], [1.597, 8.777, 21.152], [8.608, 3.527, 21.154], [9.014, 8.762, 16.75], [8.283, 5.427, 17.092], [1.724, 0.921, 18.191], [1.605, 0.804, 21.346], [3.352, 4.936, 21.642], [5.104, 6.05, 21.348], [1.697, 2.687, 19.074], [10.158, 2.493, 19.074], [6.857, 3.565, 23.109], [6.527, 2.347, 18.946], [8.608, 0.804, 21.343], [3.865, 5.175, 14.67], [0.626, 6.311, 16.946], [1.604, 3.526, 21.159], [3.351, 8.816, 23.103], [6.855, 6.375, 23.162], [8.608, 2.271, 22.737], [6.855, 4.937, 21.638], [6.431, 5.585, 16.21], [5.106, 8.775, 21.152], [6.966, 10.359, 19.584], [7.219, 7.595, 19.059], [5.04, 7.777, 19.125], [6.869, 5.044, 14.384], [10.417, 5.101, 19.534], [9.781, 1.934, 15.766], [8.607, 7.523, 22.734], [5.119, 6.153, 18.068], [10.351, 3.563, 23.113], [1.686, 9.482, 18.89], [10.677, 7.973, 15.834], [1.602, 7.524, 22.736], [3.201, 4.813, 19.521], [10.352, 6.371, 23.164], [10.356, 10.185, 21.637], [10.355, 1.12, 23.164], [1.603, 6.051, 21.348], [8.584, 6.0, 18.96], [9.943, 7.558, 18.97], [6.939, 4.902, 19.587], [5.149, 0.719, 18.651], [3.355, 3.566, 23.114], [1.604, 2.27, 22.741], [2.459, 1.663, 14.655], [5.116, 1.129, 16.649], [1.43, 4.776, 14.522], [5.382, 3.962, 16.897], [5.114, 6.046, 12.015], [1.19, 0.694, 16.056], [4.049, 8.377, 15.987], [10.255, 4.28, 16.025], [2.589, 6.178, 12.736], [3.879, 2.351, 18.817], [5.456, 0.837, 15.146], [3.502, 3.234, 15.97], [6.617, 7.14, 13.409], [4.692, 10.105, 14.719], [8.485, 0.523, 17.752], [5.362, 4.046, 13.213], [5.914, 7.326, 15.518], [8.368, 7.702, 12.22], [2.504, 5.807, 14.295]]}, "run_times": ["melt and quench of 2 cells with the learned potential PET-MAD, 64 runs (163 atoms): 2,156 to 5,299 s each on 4 vCPUs (AMD EPYC, Intel Xeon).", "r²SCAN relaxation, 128 runs (163 atoms): 114 to 1,486 s each on 16 vCPUs (AMD EPYC, Intel Xeon).", "HSE06 single point, 4 runs (163 atoms): 415 to 686 s each on 16 vCPUs (AMD EPYC, Intel Xeon)."]}